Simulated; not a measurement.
{"formula": "Cu3GeCl2F6", "space_group": "C2/m", "property": "relaxed structure and formation energy", "method": {"name": "r²SCAN+U (U = 3 eV on Cu)", "program": "our DFT code", "known_error": "On oxides, oxysalts and halides of mono- and divalent Cu in our tests, each left out of the fit of its elements' energies, it missed measured formation enthalpies by 0.02 eV per atom on average. Its competing phases and elements may have used any of our builds. Put on one zero, their energies agreed within 0.13 meV per atom in nine of ten, but about one magnetic run in fifty ended in another state."}, "notes": ["A learned potential took the relaxation's first steps, and DFT finished it. No distortion of lower symmetry was looked for, except any that an order of spins or orbitals brings, so the crystal may be unstable against one.", "The hull is built from a list of measured and predicted phases of these elements, in the same method. Most of those were relaxed by a learned potential and then loosely by DFT, which in a few left the potential's cell as it was.", "The energies of the metals with a U, and of O₂, F₂ and Cl₂, each have a shift that is fitted to measured formation enthalpies.", "A label such as Cu1 counts that element's sites, in the structure's order.", "Our list of phases has no other structure of this formula, so none was compared.", "r²SCAN+U can choose the wrong magnetic order, or give one to a crystal that really has none."], "caution": "Some of these results are doubtful; see the notes after them.", "values": {"formation_energy_eV_per_atom": -1.756, "energy_above_hull_meV_per_atom": 67, "band_gap_eV": 0.0, "states_at_fermi_level_per_eV_per_atom": 0.2, "unenhanced_sommerfeld_coefficient_mJ_per_K2_per_mol_of_atoms": 0.47, "density_g_per_cm3": 4.44, "volume_Å3_per_atom": 13.96, "magnetic_order": "ferromagnetic", "kind_of_order_is_decided_in_this_method": true, "net_moment_μB_per_formula_unit": 1.0, "dimensions_of_bonding": 3, "is_polar": false, "nearest_neighbours_Å": {"Ge–F": 1.8, "Cu–F": 2.23, "Cu–Cl": 2.24}, "neighbours": {"Cu1": "4 F at 2.23 Å and 2 Cl at 2.31 Å [CuF₄Cl₂ octahedron, uneven bonds, angles 81 to 99°]", "Cu2": "2 Cl at 2.24 Å and 4 F (2 at 2.27 and 2 at 2.60 Å)", "Ge": "6 F (2 at 1.80 and 4 at 1.81 Å) [GeF₆ octahedron]", "Cl": "3 Cu (2 at 2.24 and 1 at 2.31 Å)", "F1": "1 Ge at 1.80 Å and 2 Cu at 2.27 Å", "F2": "1 Ge at 1.81 Å and 2 Cu at 2.23 and 2.60 Å"}, "shortest_distances_of_other_pairs_Å": {"Cu–Cu": 3.0, "Cu–Ge": 3.37}, "lowest_mixture_of_other_formulas": [{"formula": "CuGeF6", "space_group": "P-1", "share_of_atoms": 0.667, "formation_energy_eV_per_atom": -2.374, "structure_is_by_analogy": true}, {"formula": "CuCl", "space_group": "F-43m", "share_of_atoms": 0.333, "formation_energy_eV_per_atom": -0.719, "structure_is_from": "the Materials Project"}], "energy_above_that_mixture_meV_per_atom": 67}, "structure": {"cell": {"a": 12.076, "b": 5.996, "c": 4.631, "beta": 92.21}, "sites": [["Cu", "2a", 0, 0, 0], ["Cu", "4f", 0.25, 0.25, 0.5], ["Ge", "2d", 0, 0.5, 0.5], ["Cl", "4i", 0.1806, 0, 0.1837], ["F", "4i", 0.3732, 0, 0.6929], ["F", "8j", 0.0578, 0.2831, 0.7327]], "relaxed_in": "r²SCAN+U (U = 3 eV on Cu)", "before_relaxation": {"source": "a calculated one from the Alexandria database", "space_group": "C2/m", "cell": {"a": 12.078, "b": 6.203, "c": 4.794, "beta": 94.96}, "sites": [["Cu", "2a", 0, 0, 0], ["Cu", "4f", 0.25, 0.25, 0.5], ["Ge", "2d", 0, 0.5, 0.5], ["Cl", "4i", 0.1789, 0, 0.2004], ["F", "4i", 0.3714, 0, 0.6874], ["F", "8j", 0.0622, 0.288, 0.7299]]}}, "repeats": [{"of": "relaxation and ground state", "report": ["VASP relaxed Cu₃GeCl₂F₆ again in r²SCAN+U, from our DFT code's structure and magnetic order, with VASP's own PAW files. Our DFT code's values are in brackets.", "It has space group C2/m, with a = 12.098 Å (12.076 Å), b = 5.973 Å (5.996 Å), c = 4.627 Å (4.631 Å), β = 91.97° (92.21°), and no atom shifted by more than 0.016 Å within the cell.", "Formation energy: −1.687 eV per atom (−1.756).", "Volume: 13.92 Å³ per atom (13.96).", "Gap: 0.00 eV (0.00).", "Net moment: 1.00 μB per formula unit (1.00).", "Largest site moment: 0.48 μB (0.45).", "VASP's U acts within its atomic spheres, on other orbitals than our DFT code's, so the codes differ more than they would without a U. In our tests VASP's gaps were 0.1 to 0.4 eV larger with divalent Cu, and up to 0.3 smaller with monovalent. It bound monovalent Cu more weakly against divalent, by 0.3 to 0.5 eV for each Cu atom, where our DFT code matches the measured enthalpies by which its U was chosen. VASP's fitted energies for Cu, Cl and F were matched to our DFT code's results, so the formation energies agree partly by construction.", "The repeat ended in the magnetic order that it was started in.", "VASP can't search for the lowest filling of the d orbitals, so it was started from the one that our DFT code found, and kept that. Started from free atoms instead, it finds the same filling."], "run_times": {"this_calculation": ["The learned potential PET-OMat, finite-difference Hessian to precondition DFT's relaxation (12 atoms): 14 s on 4 vCPUs (AMD EPYC)."]}}], "notes_on_the_results": {"notes": ["The states at the Fermi level are averaged over about 0.1 eV. Its bands overlap so little that this average may be what gives it most of them, so they and the Sommerfeld coefficient are only rough.", "Through its 2 Cl and 4 F, Cu1 shares corners with 8 Cu (Cu–Cl/F–Cu 118 to 124°) and 4 Ge. Through its 2 Cl and 4 F, Cu2 shares edges with 2 Cu and 2 Ge, and corners with 4 Cu (Cu–Cl/F–Cu 118 to 124°). Through its 6 F, Ge shares edges with 4 Cu, and corners with 4 Cu.", "The formation energy is relative to Cu's fitted energy, diamond Ge, Cl₂'s fitted energy and F₂'s fitted energy.", "Occupations of the d shells' natural orbitals, out of 1 for each spin, with U = 3 eV on Cu: Cu1, majority 1.00 × 4, 0.99 and minority 1.00 × 3, 0.99, 0.57; Cu2, majority 1.00 × 4, 0.98 and minority 1.00 × 3, 0.99, 0.84.", "The electrons with a U may settle in several states, and this is the lowest that a search found in this cell.", "It has no gap, as the valence and conduction bands overlap, by at least 0.12 eV.", "The crystal comes out as a metal with its U, which suits insulators: a U favours moments, and an order of charges or orbitals that would open a gap can be missed."]}, "run_times": {"relaxation_and_ground_state": ["The learned potential PET-MAD, first guess at the structure, which DFT may not use (12 atoms): 10 s on 4 vCPUs (AMD EPYC).", "Our DFT code, r²SCAN+U single point, 5 runs (12 atoms): from 12 s (36 k-points, spin-polarised, light settings) to 34 s (60 k-points, spin-polarised) on 4 vCPUs (Intel Xeon), summing to 95 s.", "Our DFT code, r²SCAN+U single point, 18 runs (spin-polarised): from 7 s (12 atoms, 160 k-points, light settings) to 66 s (24 atoms, 96 k-points, light settings) on 16 vCPUs, summing to 8.8 min.", "Our DFT code, r²SCAN+U search for the lowest filling of the orbitals, 2 runs (12 atoms, 18 k-points, spin-polarised, light settings): 31 to 75 s each on 4 vCPUs (Intel Xeon).", "Our DFT code, r²SCAN+U relaxation (12 atoms, 216 k-points, spin-polarised, 7 steps): 47 s on 16 vCPUs (Intel Xeon).", "Our DFT code, r²SCAN+U single point with band energies, 4 runs (12 atoms, 576 k-points, spin-polarised): from 35 s (bands at 5 k-points) to 54 s (bands at 370 k-points) on 16 vCPUs (Intel Xeon), summing to 2.8 min.", "Together these used 3.5 vCPU-hours."]}}